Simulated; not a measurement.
{"formula": "Sr2CoPtN", "space_group": "P4/mmm", "property": "orbital make-up of the electronic states", "method": {"name": "r²SCAN, with Löwdin's projections of the states", "program": "our DFT code", "known_error": "In our tests on 61 crystals, our DFT code and VASP agreed within 0.05 eV on a centre and 1 point on a share nine times in ten, but another choice of orbitals often changes a share by 10 to 60% of itself, and typically moves a centre by 0.1 eV, or by 0.3 for an early metal's d and 0.7 for a metal's p."}, "notes": ["Our DFT code projects the states on free atoms' orbitals, made orthogonal by Löwdin's method, and our own script averages over energy, so counts and shares are approximate.", "A shell's centre is the mean energy of the middle 80% of its filled states, over all its element's atoms, and its marks are the means around their 10% and 90% points. Its count includes its share of the bonds, so a formally empty shell has one too.", "What a shell has below the lowest energy that is counted, as in the 2s bands of N, O and F, is left out, so its count can be short.", "Energies are from the Fermi level, and states are counted down to −12 eV. A shell may have gaps between its marks, so its centre is a mean and needn't be a level. Weight in a distant band can pull a mark far out, and the centre too.", "Densities of states are of both spins, and are converged to about 5%, except beside narrow peaks and in dips. Those at the Fermi level are averaged over about 0.1 eV, so beside a steep edge they take in its tail.", "The rest of the states lies in shells that aren't named, such as most elements' outer s, or in no orbital, as between the atoms. Most metals' empty p shells aren't projected on, so their neighbours' counts and shares take in part of that weight.", "The empty d shell of Sr is projected on for the shares, and not for the counts.", "The d shell of Sr is wide enough to take in part of the neighbours' states, so its weight at the Fermi level can be too high.", "These states are calculated without spin–orbit coupling, which would split Pt 5d.", "The remaining notes are on the crystal's structure and ground state.", "r²SCAN can give a metal moments that are too large, or that the real one lacks, and can choose the wrong order."], "caution": "The crystal's structure or ground state is in some doubt; see the notes after the results.", "structure": {"cell": {"a": 5.331, "c": 3.557}, "sites": [["Sr", "2e", 0, 0.5, 0.5], ["Co", "1a", 0, 0, 0], ["Pt", "1c", 0.5, 0.5, 0], ["N", "1b", 0, 0, 0.5]], "relaxed_in": "r²SCAN", "starting_structure": "a calculated one from the Alexandria database"}, "values": {"filled_shells": {"Co 3d": {"electrons_per_atom": 7.7, "centre_eV": -2.01, "lower_mark_eV": -4.8, "upper_mark_eV": -0.5}, "Pt 5d": {"electrons_per_atom": 9.6, "centre_eV": -2.06, "lower_mark_eV": -2.7, "upper_mark_eV": -1.3}, "N 2p": {"electrons_per_atom": 4.5, "centre_eV": -3.75, "lower_mark_eV": -5.8, "upper_mark_eV": -1.5}}, "states_at_the_fermi_level_per_eV_per_atom": 0.035, "mean_states_per_eV_per_atom_in_ranges_from_the_fermi_level": {"−1.5 to 0 eV": 0.66, "−0.3 to 0 eV": null, "0 to 0.3 eV": 0.042, "0 to 1.5 eV": 0.35}, "shares_at_the_fermi_level_percent": {"Pt 5d": 30, "Co 3d": 27, "Sr 4d": 24, "N 2p": 1, "the rest": 17}, "states_at_the_fermi_level_per_eV_per_atom_of_its_element": {"Sr 4d": 0.021, "Co 3d": 0.047, "Pt 5d": 0.052, "N 2p": 0.002}}, "ground_state": {"method": "r²SCAN", "program": "our DFT code", "energy_above_hull_meV_per_atom": 52, "magnetic_order": "antiferromagnetic"}, "notes_on_the_results": {"notes": ["No value is given for the mean density of states from −0.3 to 0 eV, since the k-mesh may be too coarse for it.", "Within 1.5 eV of the Fermi level the density of states, per eV and atom and averaged over about 0.1 eV, is highest (1.10) at the lower end of that range. Within 1.5 eV of the Fermi level it is lowest (0.022) at +0.05 eV.", "The remaining notes are on the crystal's structure and ground state.", "The ground state's bands, in r²SCAN, touch or overlap only slightly, and that functional can close a real gap."]}, "run_times": {"this_property": ["Our DFT code, r²SCAN single point with density of states, 2 runs (10 atoms, 252 k-points, 1,573-point k-mesh for the density of states, spin-polarised): 28 to 34 s each on 16 vCPUs (AMD EPYC).", "Of these, the runs added for the analysis of the shells (methods run: r²SCAN) used 9.1 vCPU-minutes.", "Of these, the runs added for the analysis of the Fermi level (methods run: r²SCAN) used 7.5 vCPU-minutes.", "A calculation may also rest on runs that weren't added for it."]}}